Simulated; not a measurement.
{"material": "amorphous In₅₁Sn₄₉ oxide", "family": "amorphous oxide semiconductors", "design": {"base": "In", "second": "Sn", "second_percent": 49, "third": null, "third_percent": 0, "fourth": null, "fourth_percent": 0}, "nominal_atomic_percent": {"In": 18.58, "O": 63.57, "Sn": 17.85}, "method": "One cell of this glass, which learned potentials quenched from the melt and DFT then relaxed. One cell's values scatter about the glass's. Springs kept the hot anions from pairing. So fast a quench leaves more disorder than a real glass has, and the composition may really crystallise or unmix. VASP then calculated the cells in r²SCAN+rVV10 at one k-point, without spin. A cell counts as relaxed if no force is over 0.15 eV/Å. A learned potential proposes how the ions follow a strain or a field, and directions in which it slides are pinned. That can leave one cell's modulus a fifth too high. The moduli are Voigt's averages, an upper bound. Neighbours are counted within 1.32 times the cation's usual distance to its three nearest anions, and their means are over the cations. The mean bond length averages each kind of bond's median. The formation energy is from the elements' crystals and molecules, whose runs had their own cutoff and k-meshes, with no correction. The electrons' responses are plain r²SCAN's. ε∞ is from our DFT code, by perturbation theory on a 3×3×3 mesh, with the cells as VASP had relaxed them. The ions' part of κ is VASP's, with Born charges from a finite field at one k-point. The spectrum is VASP's, of independent electrons on a 3×3×3 mesh, with the empty bands raised by HSE06's shift. Tauc's line is fitted where α is 30,000 to 200,000 per cm, and no gap is given where it ends well below the cells' lowest transitions. The index is at 633 nm, from our DFT code's ε∞, with that spectrum's dispersion.", "check_against_measurements": {"summary": "Against measurements on dense films and bulk glasses of oxides and oxynitrides, this method's mean error, and its root-mean-square error in a change, were: density 1% low and 5% (45 cases); Young's modulus 18% low and 21% (29 cases); index 1% high and 3% (34 cases); dielectric constant κ 3% low and 37% (76 cases); Tauc gap 13% low and 23% (31 cases, and 1 with no value). Over amorphous materials of all sorts, they were 1% high and 2% for 50 bond lengths, and 1% high and 13% for 53 coordination numbers. No formation energy or thermal conductivity was compared. Those cases had ε∞ from VASP's finite field at one k-point, so the index and κ with our DFT code's ε∞ haven't been compared with measurements.", "properties": {"density": {"bar": "met", "least_change_taken_as_resolved": "12%"}, "Young's modulus": {"bar": "missed, with an error in a change of 21% (23% among films), against a bar of 11% and 64% for predicting no change", "least_change_taken_as_resolved": "26%"}, "refractive index": {"bar": "missed, with an error in a change of 4.1% among films, against a bar of 3.5% and 19% for predicting no change", "least_change_taken_as_resolved": "7%"}, "dielectric constant κ": {"bar": "missed, with an error in a change of 37% (45% among films), against a bar of 15% and 90% for predicting no change", "least_change_taken_as_resolved": "57%"}, "mean bond length": {"bar": "missed, with an error in a change of 2.7% among films, against a bar of 2% and 22% for predicting no change", "least_change_taken_as_resolved": "4%"}, "mean coordination number": {"bar": "missed, with an error in a change of 13% (15% among films), against a bar of 10% and 69% for predicting no change", "least_change_taken_as_resolved": "17%"}}}, "atoms_in_the_cell": {"In": 18, "O": 63, "Sn": 18}, "density_g_per_cm3": 6.978, "youngs_modulus_gpa": 130.121, "mean_coordination": 5.917, "mean_bond_length_angstrom": 2.122, "formation_energy_ev_per_atom": -1.797, "static_dielectric_constant": 18.125, "refractive_index": 2.205, "bulk_modulus_gpa": 141.619, "shear_modulus_gpa": 48.305, "electronic_dielectric_constant": 4.545, "hse06_gap_between_levels_at_gamma_ev": 2.104, "failures": [], "structure_from_the_learned_potential": {"cubic_cell_side_angstrom": 10.762, "positions_angstrom": {"In": [[0.113, 3.948, 9.148], [7.539, 9.086, 6.058], [10.095, 0.357, 4.422], [10.645, 8.212, 1.282], [4.835, 1.534, 5.299], [1.948, 5.354, 5.931], [5.674, 6.015, 5.773], [3.425, 8.513, 6.205], [5.244, 8.968, 3.115], [10.665, 2.812, 6.352], [2.154, 0.673, 8.195], [4.533, 0.879, 0.364], [7.485, 9.597, 0.01], [5.614, 8.217, 8.514], [5.988, 0.554, 8.023], [5.491, 6.229, 0.466], [8.644, 6.499, 10.248], [2.276, 10.286, 3.12]], "O": [[3.626, 2.355, 1.905], [9.171, 5.017, 3.088], [9.443, 7.973, 2.983], [6.258, 3.957, 0.947], [5.495, 4.27, 7.027], [3.756, 6.038, 4.869], [6.453, 2.509, 9.211], [9.238, 0.136, 2.378], [6.552, 7.75, 4.404], [10.334, 6.184, 0.791], [4.333, 7.021, 7.389], [6.929, 9.419, 1.992], [3.079, 10.674, 9.883], [9.008, 1.033, 10.325], [4.054, 1.659, 7.493], [0.949, 10.103, 1.069], [4.028, 7.727, 10.07], [9.097, 2.667, 1.78], [3.37, 8.635, 4.134], [8.02, 4.406, 5.959], [3.783, 10.039, 1.632], [0.914, 2.288, 8.219], [4.722, 7.267, 2.135], [6.759, 2.401, 3.486], [1.731, 7.082, 7.149], [9.052, 6.591, 5.103], [9.235, 8.625, 10.638], [9.972, 8.651, 6.375], [5.374, 9.57, 6.84], [3.819, 5.005, 1.829], [0.655, 9.534, 4.122], [6.608, 1.781, 6.443], [0.234, 10.283, 8.951], [4.187, 3.31, 4.295], [9.073, 2.569, 7.951], [1.259, 6.511, 4.223], [2.071, 9.657, 7.168], [3.607, 2.578, 10.076], [0.919, 1.297, 2.887], [7.912, 10.256, 7.93], [0.691, 2.731, 0.326], [10.51, 0.703, 6.447], [2.731, 4.639, 7.737], [6.782, 7.565, 10.004], [1.688, 5.032, 10.142], [9.834, 7.048, 8.514], [2.906, 0.932, 4.595], [4.423, 5.181, 9.704], [10.617, 4.808, 7.139], [1.502, 7.888, 9.674], [7.864, 5.134, 8.506], [9.166, 4.16, 10.463], [7.114, 7.234, 6.971], [1.97, 7.795, 1.72], [5.754, 10.236, 9.78], [1.418, 4.142, 2.369], [6.523, 5.046, 3.825], [6.575, 1.174, 1.049], [7.426, 6.389, 1.341], [1.519, 3.48, 5.223], [5.513, 0.117, 3.888], [8.122, 10.462, 4.683], [9.617, 2.436, 4.573]], "Sn": [[2.675, 9.024, 0.165], [10.499, 1.063, 1.128], [8.899, 6.058, 7.041], [7.696, 2.685, 0.18], [10.579, 7.825, 4.635], [3.031, 6.709, 3.079], [2.297, 2.631, 3.631], [7.286, 0.421, 2.937], [5.275, 3.719, 2.667], [8.173, 3.648, 4.112], [7.875, 6.698, 3.221], [2.847, 6.365, 8.929], [7.28, 3.42, 7.549], [4.254, 3.548, 8.436], [9.532, 0.631, 8.25], [0.459, 8.505, 8.005], [2.606, 3.749, 0.651], [10.281, 4.345, 1.529]]}}, "structure_relaxed_by_dft": {"cubic_cell_side_angstrom": 10.744, "positions_angstrom": {"In": [[0.113, 3.965, 9.135], [7.524, 9.06, 6.04], [10.086, 0.357, 4.42], [10.625, 8.203, 1.296], [4.829, 1.521, 5.293], [1.933, 5.345, 5.915], [5.648, 6.012, 5.758], [3.414, 8.524, 6.186], [5.226, 8.951, 3.1], [10.644, 2.808, 6.347], [2.146, 0.694, 8.182], [4.53, 0.873, 0.363], [7.476, 9.583, 0.01], [5.61, 8.201, 8.5], [5.966, 0.553, 8.008], [5.488, 6.22, 0.462], [8.631, 6.492, 10.233], [2.277, 10.262, 3.111]], "O": [[3.619, 2.334, 1.904], [9.16, 5.016, 3.097], [9.418, 7.969, 2.99], [6.241, 3.946, 0.941], [5.49, 4.263, 7.005], [3.737, 6.004, 4.849], [6.434, 2.502, 9.193], [9.227, 0.127, 2.367], [6.53, 7.739, 4.405], [10.336, 6.18, 0.794], [4.314, 7.02, 7.37], [6.927, 9.384, 1.992], [3.067, 10.668, 9.867], [8.99, 1.032, 10.311], [4.05, 1.663, 7.473], [0.954, 10.091, 1.063], [4.027, 7.718, 10.056], [9.08, 2.668, 1.79], [3.352, 8.608, 4.119], [8.023, 4.387, 5.946], [3.789, 10.013, 1.625], [0.934, 2.321, 8.201], [4.728, 7.23, 2.143], [6.747, 2.391, 3.474], [1.715, 7.088, 7.102], [9.022, 6.59, 5.103], [9.224, 8.606, 10.623], [9.938, 8.652, 6.364], [5.359, 9.562, 6.814], [3.802, 4.985, 1.822], [0.653, 9.511, 4.107], [6.611, 1.775, 6.426], [0.227, 10.274, 8.95], [4.179, 3.3, 4.295], [9.057, 2.561, 7.949], [1.238, 6.482, 4.189], [2.068, 9.658, 7.168], [3.604, 2.578, 10.056], [0.915, 1.296, 2.887], [7.885, 10.226, 7.922], [0.7, 2.716, 0.318], [10.491, 0.695, 6.45], [2.731, 4.64, 7.717], [6.773, 7.555, 9.996], [1.703, 5.03, 10.128], [9.816, 7.042, 8.498], [2.902, 0.917, 4.594], [4.442, 5.184, 9.668], [10.605, 4.814, 7.124], [1.505, 7.872, 9.642], [7.854, 5.115, 8.498], [9.15, 4.16, 10.455], [7.089, 7.219, 6.976], [1.971, 7.782, 1.712], [5.738, 10.214, 9.763], [1.412, 4.129, 2.373], [6.505, 5.035, 3.821], [6.568, 1.165, 1.047], [7.423, 6.358, 1.339], [1.508, 3.47, 5.211], [5.504, 0.11, 3.884], [8.114, 10.444, 4.678], [9.602, 2.428, 4.569]], "Sn": [[2.669, 9.012, 0.154], [10.488, 1.062, 1.127], [8.877, 6.05, 7.034], [7.682, 2.684, 0.18], [10.56, 7.806, 4.636], [3.02, 6.679, 3.062], [2.296, 2.617, 3.631], [7.278, 0.41, 2.931], [5.266, 3.712, 2.667], [8.161, 3.637, 4.099], [7.851, 6.694, 3.216], [2.851, 6.36, 8.904], [7.269, 3.41, 7.53], [4.253, 3.548, 8.42], [9.499, 0.62, 8.239], [0.454, 8.502, 7.989], [2.592, 3.725, 0.652], [10.263, 4.35, 1.539]]}}, "run_times": ["melt and quench on the learned potential PET-MAD-S 1.6, 3 runs (96 to 99 atoms): 2,203 to 3,297 s each on 16 vCPUs (AMD EPYC, Intel Xeon).", "melt and quench on the learned potential PET-MAD-S 1.6, 2 runs (96 atoms): 10,281 to 11,883 s each on 4 vCPUs (AMD EPYC).", "r²SCAN response to a field in our DFT code, 4 runs (96 to 99 atoms): 30 to 33 s each on one H100."]}